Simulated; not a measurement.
{"material": "A free film of monoclinic (P2₁/c) HfO2 with (-111) faces, 8 layers of cations thick, at its crystal's own lattice, with 4 × (H2O taken up) on each face of the cell", "series": ["A free film of monoclinic (P2₁/c) HfO2 with (-111) faces, 8 layers of cations thick, at its crystal's own lattice, with both faces ended alike. What changes is the ending.", "A free film of monoclinic (P2₁/c) HfO2 with (-111) faces, at its crystal's own lattice, with 4 × (H2O taken up) on each face of the cell. What changes is the thickness.", "A free film of a compound in the phase monoclinic (P2₁/c) with (-111) faces, 8 layers of cations thick, at its crystal's own lattice, with 4 × (H2O taken up) on each face of the cell. What changes is the compound.", "A free film of HfO2 with faces that come from the fluorite cube's {111}, 8 layers of cations thick, at its crystal's own lattice, with 4 × (H2O taken up) on each face of the cell. What changes is the phase and its face."], "method": "Plane-wave PAW DFT in VASP 6.6.1, with static nuclei and a 600 eV cutoff, on a neutral periodic film of Hf32O72H16 with 14 Å of vacuum and a dipole correction. It was cut from the crystal's r²SCAN+rVV10 structure (indexed on a cell of 5.087, 5.183 and 5.249 Å at 90.0°, 99.3° and 90.0°), with a face of 6.693 × 7.262 Å at 63.7°. Energies are on a 1×2 k-mesh that is shifted off Γ. Levels are on a 2×2 one with Γ, which can miss a band's edge, and so are HSE06's energies, as differences from r²SCAN+rVV10's. One-shot HSE06 is HSE06's energy and levels on r²SCAN+rVV10's orbitals, without self-consistency. There is no vibrational energy, substrate or electrode. The learned potential PET-MAD, with an electrostatic term of ours, relaxed 815 arrangements of a face on 1 cut of the crystal, with the inside held, and then 48 whole films. It also relaxed 3 starts made from the forms that like films take at another thickness or strain, in a smaller cell or in a like compound. With steps from PET-MAD, r²SCAN+rVV10 relaxed 6 structures, and this is the lowest that keeps the phase. The others ended +0.01, +0.01, +0.03, +0.04 and +0.12 eV from it. No larger cell was searched, and no other phase unless this film or a like one fell into it. Every atom was free, with no symmetry. The other functionals' values are single points on that structure and on its crystal's. By our own marks, a film keeps its phase if at most a twentieth of its middle layers' bonds break, as few are new, and as vectors they lie within 0.42 Å of the crystal's on average. A bond that moves by over 1.2 Å counts as broken.", "known_errors": ["r²SCAN+rVV10's adsorption energies of water, with no vibrations, against 10 heats measured on oxides' powders: 39% off on average (our mark is 25%), and 10 are too large in size; the changes between them are 59% off (mark 50%), and 26 of 33 go the right way. This missed our marks.", "r²SCAN+rVV10's adsorption energies of water and ammonia, with no vibrations, against 6 from thermal desorption off single faces of TiO2 and MgO: 24% off on average (our mark is 25%), and 5 are too large in size; the changes between them are 40% off (mark 50%), and 6 of 6 go the right way. This met our marks.", "r²SCAN+rVV10's surface energies with water, against 7 measured on powders: 62% off on average (our mark is 25%), and 0 are too large in size; the changes between them are 92% off (mark 50%), and 13 of 17 go the right way. This missed our marks.", "The crystals' ionisation energies in HSE06, one-shot or self-consistent, against 9 from photoemission on oxides and GaN: 7% off on average (our mark is 10%), and 3 are too large in size; the changes between them are 71% off (mark 50%), and 24 of 27 go the right way. This missed our marks.", "A search with twice the effort, from another seed, found a lower form, by over 0.02 J/m², in 3 of 34 films with an ending or moved ions that keep their phase. The largest gain was 0.09 J/m², or 8% of their mean surface energy.", "The records give the forms so found, but a film with no such start may have missed as much.", "With hydrogen on the faces, the levels depend on which of several nearly tied arrangements is lowest. In 33 of our first 94 watered films with several forms, those within 0.1 eV of each other differed by over 0.5 eV in the vacuum's step, and by up to 1.9 eV, or 30% of an ionisation energy.", "In PBEsol, Quantum ESPRESSO's energies for each area differ from VASP's by 1.1% on average, in 82 of our bare films.", "On average over the 348 of our bare HfO2 films that had both, one-shot HSE06 differs from self-consistent HSE06 by 0.3% in the energy for each area, +0.05 eV (+0.6%) in the ionisation energy and +0.13 eV (+2.5%) in the gap.", "Another code, our DFT code, with its own PAW files, puts the polar, antipolar and tetragonal crystals' r²SCAN+rVV10 energies over the monoclinic's within 2.1 meV per cation of VASP's, and within 3.5%."], "doubts": ["Some of these results are doubtful; see the notes after them."], "thickness_at_the_crystal's_density_nm": 2.51, "r²SCAN+rVV10_phase": "Of the 134 bonds that its middle has as cut, it has broken 0, and it has made 0 new. As vectors they lie 0.01 Å from the crystal's. The coordination there is 6.8. So it keeps its phase.", "energies": {"about": "The film's energy over that of its crystal and the gases, for the area of its two faces, so it's their mean. The cell takes up 8 H2O, as free molecules at 0 K.", "surface_energy_J_per_m2": {"r²SCAN+rVV10": -0.398, "r²SCAN": -0.428, "PBEsol": -0.525, "LDA": -0.85, "one-shot HSE06": -0.306}, "the_compound's_usual_phase": "monoclinic (P2₁/c)", "the_film's_energy_over_that_phase's_crystal_and_the_gases_meV_per_cation": {"r²SCAN+rVV10": -67.6, "r²SCAN": -72.8, "PBEsol": -89.2, "LDA": -144.5, "one-shot HSE06": -52.0}, "coverage": "9.18 × (H2O taken up) per nm²", "energy_of_the_change_from_the_bare_film_eV": {"for": "each (H2O taken up)", "r²SCAN+rVV10": -1.293, "r²SCAN": -1.148, "PBEsol": -1.156, "LDA": -1.526, "one-shot HSE06": -0.975, "methods_agree_on_the_sign": "yes"}}, "r²SCAN+rVV10_stress": {"about": "The film's stress beyond its crystal's, as the mean of its two faces. It's positive where a face would shrink, and x is along the cell's first axis.", "surface_stress_N_per_m": {"xx": 1.21, "yy": 1.71, "xy": -0.11}}, "levels_eV": {"the_top's_vacuum_over_the_bottom's": {"r²SCAN+rVV10": 0.0, "r²SCAN": 0.0, "PBEsol": 0.0, "LDA": 0.0}, "about_the_edges": "Against the vacuum beside each face. The film's own edges are its last filled and first empty levels, wherever in the film they lie. The crystal's edges are those of the bulk, placed by the mean potential at the middle layers' cations, so they leave out surface states and confinement.", "the_film's_own_edges": {"r²SCAN+rVV10": {"top": {"ionisation_energy": 5.49, "electron_affinity": 0.89}, "bottom": {"ionisation_energy": 5.49, "electron_affinity": 0.89}, "gap": 4.6}, "one-shot HSE06": {"top": {"ionisation_energy": 6.22, "electron_affinity": 0.61}, "bottom": {"ionisation_energy": 6.22, "electron_affinity": 0.61}, "gap": 5.62}}, "the_crystal's_edges": {"r²SCAN+rVV10": {"top": {"ionisation_energy": 5.48, "electron_affinity": 0.92}, "bottom": {"ionisation_energy": 5.48, "electron_affinity": 0.92}, "gap": 4.56}, "one-shot HSE06": {"top": {"ionisation_energy": 6.21, "electron_affinity": 0.46}, "bottom": {"ionisation_energy": 6.21, "electron_affinity": 0.46}, "gap": 5.75}}, "change_in_the_crystal's_ionisation_energy_from_the_bare_film_as_the_faces'_mean": {"r²SCAN+rVV10": -1.81, "one-shot HSE06": -1.82, "methods_agree_on_the_sign": "yes"}}, "r²SCAN+rVV10_structure": {"about": "Coordinations are Hoppe's effective ones, with their weighted bond lengths. An anion's charge is Bader's, with its hydrogens'. A face's anions are those down to 1.2 Å under its outer layer of cations.", "space_group_within_0.05_A": "P-1", "its_cut_leaves_two_like_faces": true, "the_crystal": {"coordination": 6.8, "bond_A": 2.125, "bader_charge_e": 2.65, "anions": ["4 O on 3 cations at 2.08 Å, -1.30 e", "4 O on 4 cations at 2.19 Å, -1.35 e"]}, "layers_of_cations_from_the_top": {"coordination": [6.7, 6.8, 6.8, 6.8, 6.8, 6.8, 6.8, 6.7], "bond_A": [2.134, 2.125, 2.125, 2.125, 2.125, 2.125, 2.125, 2.134], "bader_charge_e": [2.66, 2.66, 2.66, 2.65, 2.66, 2.66, 2.66, 2.66]}, "spacings_between_them_A": [3.128, 3.137, 3.137, 3.136, 3.137, 3.137, 3.128], "their_changes_from_the_crystal's_percent": [-0.2, 0.1, 0.0, 0.0, 0.1, 0.1, -0.2], "each_face's_anions_and_any_foreign_ones_inside": {"top": ["4 O on 3 cations at 2.12 Å, -1.32 e", "2 O on 4 cations at 2.17 Å, -1.35 e", "1 OH on 1 cation at 2.15 Å, -0.69 e", "1 OH on 2 cations at 2.16 Å, -0.69 e", "1 OH2 on 0 cations, -0.01 e", "2 OH2 on 1 cation at 2.31 Å, +0.01 e"], "bottom": ["4 O on 3 cations at 2.12 Å, -1.32 e", "2 O on 4 cations at 2.17 Å, -1.35 e", "1 OH on 1 cation at 2.15 Å, -0.69 e", "1 OH on 2 cations at 2.16 Å, -0.69 e", "1 OH2 on 0 cations, -0.01 e", "2 OH2 on 1 cation at 2.31 Å, +0.01 e"]}, "cell_A": [[6.693, 0.0, 0.0], [3.221, 6.509, 0.0], [0.0, 0.0, 44.3]], "fractional_positions": {"H": "0.7585 0.3898 0.8424; 0.5807 0.1974 0.8173; 0.6218 0.4996 0.8129; 0.3663 0.1919 0.8031; 0.5428 0.7990 0.8026; 0.2722 0.6816 0.7996; 0.0140 0.7973 0.7970; 0.8607 0.1988 0.7935; 0.9482 0.5827 0.2065; 0.7947 0.9842 0.2031; 0.5365 0.1000 0.2004; 0.2659 0.9828 0.1975; 0.4427 0.5897 0.1969; 0.1869 0.2823 0.1871; 0.2283 0.5843 0.1828; 0.0506 0.3920 0.1576", "O": "0.6971 0.3639 0.8242; 0.5260 0.1086 0.8068; 0.1349 0.6588 0.7987; 0.5020 0.6993 0.7936; 0.8916 0.1005 0.7771; 0.2330 0.2476 0.7656; 0.7882 0.7781 0.7597; 0.4805 0.4212 0.7553; 0.2043 0.7939 0.7424; 0.8810 0.4372 0.7330; 0.4397 0.9684 0.7275; 0.7923 0.0989 0.7201; 0.1829 0.4914 0.7054; 0.5407 0.6147 0.6967; 0.0980 0.1399 0.6913; 0.7813 0.7878 0.6822; 0.5028 0.1623 0.6715; 0.1867 0.8090 0.6624; 0.7447 0.3350 0.6575; 0.1006 0.4606 0.6492; 0.4897 0.8542 0.6340; 0.8441 0.9817 0.6258; 0.4027 0.5069 0.6209; 0.0861 0.1542 0.6119; 0.8084 0.5283 0.6007; 0.4915 0.1757 0.5916; 0.0501 0.7010 0.5867; 0.4046 0.8282 0.5782; 0.7948 0.2206 0.5634; 0.1492 0.3477 0.5550; 0.7081 0.8731 0.5500; 0.3911 0.5205 0.5411; 0.1132 0.8944 0.5298; 0.7966 0.5418 0.5208; 0.3551 0.0672 0.5159; 0.7095 0.1945 0.5075; 0.1000 0.5865 0.4926; 0.4544 0.7137 0.4842; 0.0129 0.2392 0.4793; 0.6963 0.8865 0.4703; 0.4183 0.2605 0.4590; 0.1014 0.9079 0.4500; 0.6602 0.4333 0.4451; 0.0147 0.5603 0.4366; 0.4048 0.9530 0.4219; 0.7592 0.0801 0.4134; 0.3179 0.6053 0.4085; 0.0009 0.2527 0.3994; 0.7234 0.6269 0.3882; 0.4067 0.2742 0.3791; 0.9653 0.7994 0.3743; 0.3197 0.9267 0.3661; 0.7086 0.3207 0.3509; 0.0646 0.4461 0.3425; 0.6226 0.9722 0.3377; 0.3064 0.6188 0.3285; 0.0280 0.9933 0.3179; 0.7111 0.6413 0.3087; 0.2684 0.1665 0.3033; 0.6263 0.2896 0.2947; 0.0166 0.6825 0.2800; 0.3693 0.8129 0.2726; 0.9280 0.3442 0.2671; 0.6046 0.9874 0.2576; 0.3284 0.3601 0.2448; 0.0208 0.0032 0.2403; 0.5760 0.5337 0.2345; 0.9174 0.6808 0.2229; 0.3066 0.0826 0.2064; 0.6740 0.1227 0.2014; 0.2830 0.6730 0.1933; 0.1117 0.4179 0.1758", "Hf": "0.5961 0.1050 0.7552; 0.1174 0.5551 0.7502; 0.5605 0.6582 0.7459; 0.0863 0.1048 0.7392; 0.9004 0.4762 0.6849; 0.4266 0.9222 0.6787; 0.8577 0.0269 0.6751; 0.3832 0.4742 0.6694; 0.2055 0.8422 0.6140; 0.7306 0.2899 0.6082; 0.1636 0.3928 0.6043; 0.6890 0.8403 0.5983; 0.5104 0.2086 0.5433; 0.0360 0.6558 0.5374; 0.4686 0.7590 0.5335; 0.9938 0.2064 0.5276; 0.8157 0.5745 0.4724; 0.3409 0.0219 0.4666; 0.7735 0.1253 0.4627; 0.2990 0.5724 0.4568; 0.1204 0.9407 0.4017; 0.6458 0.3883 0.3957; 0.0788 0.4912 0.3918; 0.6039 0.9389 0.3860; 0.4261 0.3068 0.3307; 0.9516 0.7542 0.3250; 0.3826 0.8589 0.3213; 0.9088 0.3050 0.3151; 0.7227 0.6765 0.2608; 0.2484 0.1231 0.2541; 0.6915 0.2262 0.2498; 0.2128 0.6763 0.2449"}}, "notes_on_the_results": {"doubts": ["Some of its molecules are on no cation, and can turn at little cost, so its levels and the vacuum's step are those of just one of many nearly tied arrangements."]}, "run_times": ["a crystal's r²SCAN+rVV10 relaxation in VASP, with steps from PET-MAD (12 atoms): 473 s on 16 vCPUs (AMD EPYC).", "a search of the faces with the learned potential PET-MAD, 5 runs (96 to 120 atoms): 219 to 1,456 s each on 16 vCPUs (AMD EPYC, Intel Xeon).", "a film's r²SCAN+rVV10 relaxation in VASP, with steps from PET-MAD, 10 runs (96 to 120 atoms): 849 to 2,694 s each on 32 vCPUs (AMD EPYC, Intel Xeon).", "relaxations with the learned potential PET-MAD, 3 runs (96 to 120 atoms): 71 to 125 s each on 8 vCPUs (AMD EPYC, Intel Xeon).", "a film's single points in VASP, in r²SCAN+rVV10, r²SCAN, PBEsol and the LDA, with Bader's charges by critic2, 2 runs (96 to 120 atoms): 2,232 to 2,421 s each on 32 vCPUs (AMD EPYC).", "a film's one-shot HSE06 single point in VASP, after one in r²SCAN+rVV10, 2 runs (96 to 120 atoms): 2,084 to 3,435 s each on 32 vCPUs (AMD EPYC).", "a crystal's single points in VASP, in r²SCAN+rVV10, r²SCAN, PBEsol and the LDA, with Bader's charges by critic2 (12 atoms): 213 s on 8 vCPUs (AMD EPYC).", "a crystal's one-shot HSE06 single point in VASP, after one in r²SCAN+rVV10, 2 runs (12 atoms): 135 to 283 s each on 8 vCPUs (AMD EPYC).", "a crystal's single points in VASP, in r²SCAN+rVV10, r²SCAN, PBEsol and the LDA, with Bader's charges by critic2 (12 atoms): 176 s on 16 vCPUs (AMD EPYC).", "a molecule's r²SCAN+rVV10 relaxation in VASP, and its single points in the other functionals (3 atoms): 457 s on 16 vCPUs (AMD EPYC)."]}